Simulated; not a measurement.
{"formula": "V4Ru5Ge", "space_group": "P4/mmm", "property": "relaxed structure and formation energy", "method": {"name": "r²SCAN", "program": "dft", "known_error": "On magnetic metals in our tests, it missed measured formation enthalpies by 0.08 eV per atom and volumes by 2% on average. Its competing phases and elements may have used any of our builds. Put on one zero, their energies agreed within 0.13 meV per atom in nine of ten, but about one magnetic run in fifty ended in another state."}, "notes": ["A learned potential took the relaxation's first steps, and DFT finished it. No distortion of lower symmetry was looked for, except any that an order of spins or orbitals brings, so the crystal may be unstable against one.", "The hull is built from a list of measured and predicted phases of these elements, in the same method. Most of those were relaxed by a learned potential and then loosely by DFT, which in a few left the potential's cell as it was.", "In our tests the cohesive energies of 22 transition metals missed by 0.4 eV per atom on average, and a compound carries its elements' errors in proportion.", "The states at the Fermi level are averaged over about 0.1 eV.", "A label such as V1 counts that element's sites, in the structure's order.", "The formation energy is relative to bcc V, hcp Ru and diamond Ge.", "Our list of phases has no other structure of this formula, so none was compared.", "r²SCAN can give a metal moments that are too large, or that the real one lacks, and can choose the wrong order."], "caution": "Some of these results are doubtful; see the notes after them.", "structure": {"cell": {"a": 2.998, "c": 14.968}, "sites": [["V", "2g", 0, 0, 0.0997], ["V", "2g", 0, 0, 0.2995], ["Ru", "1c", 0.5, 0.5, 0], ["Ru", "2h", 0.5, 0.5, 0.1981], ["Ru", "2h", 0.5, 0.5, 0.4017], ["Ge", "1b", 0, 0, 0.5]], "relaxed_in": "r²SCAN", "before_relaxation": {"source": "a calculated one from the Alexandria database", "space_group": "P4/mmm", "cell": {"a": 3.002, "c": 15.168}, "sites": [["V", "2g", 0, 0, 0.101], ["V", "2g", 0, 0, 0.2988], ["Ru", "1c", 0.5, 0.5, 0], ["Ru", "2h", 0.5, 0.5, 0.1957], ["Ru", "2h", 0.5, 0.5, 0.4013], ["Ge", "1b", 0, 0, 0.5]]}}, "values": {"formation_energy_eV_per_atom": -0.306, "energy_above_hull_meV_per_atom": 59, "cohesive_energy_eV_per_atom": 5.71, "band_gap_eV": 0.0, "states_at_fermi_level_per_eV_per_atom": 0.87, "unenhanced_sommerfeld_coefficient_mJ_per_K2_per_mol_of_atoms": 2.05, "density_g_per_cm3": 9.65, "volume_Å3_per_atom": 13.45, "magnetic_order": "ferromagnetic", "kind_of_order_is_decided_in_this_method": false, "net_moment_μB_per_formula_unit": 3.38, "dimensions_of_bonding": 3, "is_polar": false, "nearest_neighbours_Å": {"Ru–Ge": 2.58, "V–Ru": 2.58}, "neighbours": {"V1": "8 Ru (4 at 2.58 and 4 at 2.59 Å) and 6 V (1 at 2.98, 1 at 2.99 and 4 at 3.00 Å)", "V2": "8 Ru at 2.61 Å, 5 V (1 at 2.99 and 4 at 3.00 Å) and 1 Ge at 3.00 Å", "Ru1": "8 V at 2.59 Å and 6 Ru (2 at 2.96 and 4 at 3.00 Å)", "Ru2": "8 V (4 at 2.58 and 4 at 2.61 Å) and 6 Ru (1 at 2.96, 4 at 3.00 and 1 at 3.05 Å)", "Ru3": "4 Ge at 2.58 Å, 4 V at 2.61 Å and 6 Ru (1 at 2.94, 4 at 3.00 and 1 at 3.05 Å)", "Ge": "8 Ru at 2.58 Å, 4 Ge at 3.00 Å and 2 V at 3.00 Å"}, "lowest_mixture_of_other_formulas": [{"formula": "Ru2VGe", "space_group": "Fm-3m", "share_of_atoms": 0.4, "formation_energy_eV_per_atom": -0.42, "structure_is_from": "the Materials Project"}, {"formula": "V5Ru3", "space_group": "Cmmm", "share_of_atoms": 0.3, "formation_energy_eV_per_atom": -0.367, "structure_is_from": "Alexandria"}, {"formula": "V3Ru5", "space_group": "Pbam", "share_of_atoms": 0.3, "formation_energy_eV_per_atom": -0.29, "structure_is_by_analogy": true}], "energy_above_that_mixture_meV_per_atom": 59}, "notes_on_the_results": {"notes": ["The magnetic order is undecided, since the lowest states are too close to rank with confidence."]}, "run_times": {"relaxation_and_ground_state": ["The learned potential PET-OMat, first guess at the structure, which DFT may not use (10 atoms): 9 s on 4 vCPUs (AMD EPYC).", "r²SCAN single point, 12 runs (10 atoms): from 9 s (324 k-points, light settings) to 63 s (324 k-points, spin-polarised, light settings) on 4 vCPUs (AMD EPYC), summing to 6.5 min.", "r²SCAN single point, 18 runs (spin-polarised): from 12 s (20 atoms, 162 k-points, light settings) to 4.3 min (40 atoms, 256 k-points) on 16 vCPUs (AMD EPYC), summing to 13 min.", "r²SCAN relaxation, 6 runs (spin-polarised): from 14 s (10 atoms, 324 k-points, 5 steps) to 6.4 min (40 atoms, 256 k-points, 9 steps) on 16 vCPUs (AMD EPYC), summing to 13 min.", "r²SCAN single point, 7 runs (20 atoms, spin-polarised, light settings): from 29 s (196 k-points) to 86 s (162 k-points) on 16 vCPUs, summing to 5.5 min.", "r²SCAN single point with band energies (10 atoms, 1,024 k-points, bands at 169 k-points, spin-polarised): 30 s on 16 vCPUs (AMD EPYC).", "Together these used 8.9 vCPU-hours."]}}